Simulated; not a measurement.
{"formula": "TaVO5", "space_group": "P2_1/c", "property": "Seebeck coefficient against doping and temperature", "of": {"carriers": "holes"}, "method": {"name": "Boltzmann equation at a constant relaxation time, on HSE06's bands without spin–orbit coupling, as our own script fitted them to its levels and r²SCAN's", "program": "The DFT code and BoltzTraP2 26.3.1", "known_error": "In our only tests with gaps over 1 eV in r²SCAN, on three oxides and TiCoSb, whose gaps reach 2.2 eV, it fell short of all 14 measured coefficients, typically by a third. Those tests were with spin–orbit coupling. Our checks add no k-points between the lines that a note describes, so a value can occasionally be off by several times what they show, above all where many bands cross near an edge, as in a supercell."}, "notes": ["Each mass is that of one parabolic band with as many holes and the same conductivity or Seebeck coefficient.", "The values without an axis are for grains of all orientations side by side. In so low a symmetry the axes are the conductivity's principal ones, which are found anew at each doping and temperature.", "While one sign of carrier conducts, the coefficient depends on how the relaxation time changes with energy, and not on its length. The second set of values has scattering in proportion to the density of states, which in doped crystals missed measurements by more, nearly always falling short, and sometimes had the wrong sign.", "Doping only moves the Fermi level in the static crystal's bands, which is crude at 10²¹ per cm³. Phonon drag and polarons are left out, and whether the crystal can be so doped or so heated isn't calculated.", "The remaining notes are on the crystal's structure and ground state.", "In our tests on thirteen oxides of pentavalent V, the gap in r²SCAN was from 13% narrower than the measured one to 30% wider, and more often wider."], "caution": "Some of these results are doubtful; see the notes after them.", "values": {"net_doping_per_cm3": [1e+18, 1e+19, 1e+20, 1e+21], "seebeck_coefficient_microvolt_per_K": {"300 K": [692, 494, 297, 110], "600 K": [754, 556, 358, 161], "900 K": [789, 591, 392, 195]}, "seebeck_coefficient_with_scattering_by_density_of_states_microvolt_per_K": {"300 K": [660, 462, 268, 104], "600 K": [734, 536, 338, 143], "900 K": [765, 567, 368, 169]}, "seebeck_coefficient_by_axis_microvolt_per_K": {"best conducting": {"300 K": [706, 508, 311, 118], "600 K": [756, 558, 359, 157], "900 K": [782, 584, 385, 185]}, "second": {"300 K": [650, 452, 254, 70], "600 K": [740, 541, 344, 166], "900 K": [794, 595, 398, 208]}, "third": {"300 K": [678, 479, 281, 88], "600 K": [778, 580, 383, 207], "900 K": [855, 657, 459, 272]}}, "conductivity_over_relaxation_time_1e18_per_ohm_m_s": {"300 K": [0.0097, 0.097, 0.95, 8.4], "600 K": [0.0078, 0.078, 0.77, 7.0], "900 K": [0.0061, 0.061, 0.61, 5.6]}, "conductivity_over_relaxation_time_by_axis_1e18_per_ohm_m_s": {"best conducting": {"300 K": [0.021, 0.21, 2.1, 20], "600 K": [0.018, 0.18, 1.8, 17], "900 K": [0.014, 0.14, 1.4, 13]}, "second": {"300 K": [0.0065, 0.064, 0.61, 3.7], "600 K": [0.004, 0.04, 0.39, 3.2], "900 K": [0.0031, 0.031, 0.31, 2.8]}, "third": {"300 K": [0.0016, 0.016, 0.16, 1.2], "600 K": [0.0013, 0.013, 0.13, 1.2], "900 K": [0.0013, 0.013, 0.13, 1.2]}}, "fermi_level_below_the_valence_band_top_eV": {"300 K": [-0.15, -0.09, -0.03, 0.06], "600 K": [-0.35, -0.23, -0.11, 0.03], "900 K": [-0.57, -0.39, -0.21, -0.02]}, "conductivity_mass_in_electron_masses": {"300 K": [2.9, 2.9, 3.0, 3.4], "600 K": [3.6, 3.6, 3.7, 4.0], "900 K": [4.6, 4.6, 4.6, 5.1]}, "seebeck_mass_in_electron_masses": {"300 K": [4.7, 4.7, 4.6, 4.0], "600 K": [3.8, 3.8, 3.7, 3.4], "900 K": [3.3, 3.3, 3.3, 3.1]}, "highest_power_factor_over_relaxation_time_1e10_W_per_m_K2_s": {"300 K": 12, "600 K": 19, "900 K": 21}, "doping_at_that_power_factor_per_cm3": {"300 K": 4e+20, "600 K": 8e+20, "900 K": 1e+21}, "seebeck_coefficient_at_that_power_factor_microvolt_per_K": {"300 K": 173, "600 K": 184, "900 K": 195}, "gap_of_these_bands_eV": 3.62}, "structure": {"cell": {"a": 13.778, "b": 5.53, "c": 13.901, "beta": 120.34}, "sites": [["Ta", "4e", 0.0587, 0.2472, 0.3578], ["Ta", "4e", 0.4413, 0.7486, 0.7991], ["V", "4e", 0.1544, 0.7406, 0.562], ["V", "4e", 0.3457, 0.2424, 0.9076], ["O", "4e", 0.0054, 0.5197, 0.2604], ["O", "4e", 0.0768, 0.7452, 0.1268], ["O", "4e", 0.1194, 0.5251, 0.9724], ["O", "4e", 0.128, 0.0237, 0.9925], ["O", "4e", 0.2045, 0.248, 0.3654], ["O", "4e", 0.2953, 0.7425, 0.1611], ["O", "4e", 0.3749, 0.522, 0.3669], ["O", "4e", 0.378, 0.0234, 0.3509], ["O", "4e", 0.423, 0.2371, 0.5499], ["O", "4e", 0.4971, 0.0192, 0.757]], "relaxed_in": "r²SCAN", "starting_structure": "a calculated one from the Materials Project"}, "ground_state": {"method": "r²SCAN", "program": "dft", "energy_above_hull_meV_per_atom": 0, "magnetic_order": "none"}, "notes_on_the_results": {"notes": ["The bands are r²SCAN's, corrected by a fit to HSE06's own levels at 34 k-points. Near the edges the fit misses a point that is left out of it by about 2 meV, on average.", "The bands have a gap of 3.62 eV, against a gap of 2.62 eV in r²SCAN.", "These bands leave out spin–orbit coupling, which in so large a cell could need more than the 108 GiB of memory that we gave a run. It would change the coefficient wherever it splits or moves a band's edge. In the DFT code's r²SCAN, the bands have a gap of 2.61 eV with it, and a gap of 2.62 eV without.", "The sums count the calculated bands' states within 1.2 eV of the band edges, with BoltzTraP2's limit on the Fermi function's argument (fd._FD_XMAX) set to 60. For the second set, our script finds the mean squared velocity at each energy in bins of 0.005 meV, on up to eight randomly shifted k-meshes.", "BoltzTraP2 interpolated the bands from 771 k-points that symmetry leaves distinct, and misses further points near the edges by about 1 meV. The crystal's lattice planes lie up to 12.0 Å apart, so each k-point near a band edge was put on a line of 16 across the zone, at right angles to those planes. As a check, the sums were repeated with lines of half as many, and with a Fourier series that is smoother from one line to the next, each time with other random shifts. That changes the given tables of Seebeck coefficients and conductivities by 5% or less, with a coefficient's size taken as at least 86 μV/K and at most 500.", "The highest power factor is sought among the dopings of 10¹⁷ to 10²¹ per cm³ that give the coefficient the carriers' own sign, and leave the Fermi level within 0.5 eV of the gap. At 900 K it is still rising at one of those limits."]}, "run_times": {"this_property": ["r²SCAN single point with band energies, 4 runs (56 atoms, 12 k-points): from 17 s (bands at 4 k-points) to 47 s (bands at 62 k-points) on 16 vCPUs (AMD EPYC), summing to 2.2 min.", "Gaussian-process model of a hybrid's correction to the bands, 3 runs: 1 to 2 s each on 4 vCPUs (AMD EPYC), summing to 5 s.", "HSE06 single point with band energies, 5 runs (56 atoms, 9 k-points, bands at 6 k-points, light settings): 35 to 39 s each on 32 vCPUs (AMD EPYC), summing to 3.1 min.", "r²SCAN single point with band energies, 11 runs (56 atoms, 12 k-points): from 81 s (bands at 62 k-points) to 5.4 min (bands at 63 k-points) on 16 vCPUs (Intel Xeon), summing to 26 min.", "BoltzTraP2, band interpolation and Boltzmann transport, 3 runs (56 atoms, 41 bands): from 33 s (391 irreducible k-points) to 36 s (771 irreducible k-points) on 4 vCPUs (AMD EPYC), summing to 1.7 min.", "Together these used 9.3 vCPU-hours."]}}